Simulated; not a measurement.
{"subject": "Diffusion of one Pt adatom on monolayer WS₂ under 1.5% of biaxial tension", "series": ["Adatoms on monolayer WS₂ under 1.5% of biaxial tension, in which the adatom changes", "Pt adatoms on monolayer WS₂, under strain, in which the biaxial strain changes"], "substrate": "The cell has W₁₆S₃₂ and one adatom, in 12.87 × 12.87 Å at 60°, and is 18.6 Å high. The sheet is free-standing, with no atom held, and its unstrained r²SCAN+rVV10 lattice constant is 3.170 Å. The clean slab was relaxed in each semilocal method, also from one random shake, which found nothing lower by over 0.02 eV.", "method": {"r²SCAN+rVV10": "Plane-wave PAW in the DFT code, with a cutoff of 570 eV (the middle of a smooth one), 2 × 2 k-points centred on Γ, Gaussian smearing of 0.01 eV extrapolated to zero, and a dipole correction. Spin is collinear, with a free moment. Each site and saddle is converged to 0.03 eV/Å on DFT's own forces, and each saddle's DFT curvature along its path is negative or nearly zero, unless a doubt says otherwise. Forces had an SCF tolerance of 1e-6 eV an atom, which is looser than the default. Each energy had the default, and the program's search for lower electronic states.", "rev-vdW-DF2": "Converged in the same way at its own lattice constant (+0.1%), with a cutoff of 420 eV. Its points began at r²SCAN+rVV10's, and it had no search of its own for other sites or paths.", "PBEsol": "Converged in the same way at its own lattice constant (-0.8%), with a cutoff of 420 eV. Its points began at r²SCAN+rVV10's, and it had no search of its own for other sites or paths.", "HSE06+D3(BJ)": "Single points on r²SCAN+rVV10's structures, at 420 eV, with the search for lower electronic states. D3 has its published weights, under which its coefficients can jump along a path, so the barriers are HSE06's without it. Only each route's highest saddle was repeated.", "search": "The learned potential PET-MAD-S v1.6.0, corrected to this case's 15 r²SCAN+rVV10 points, proposed the structures. From 6 unlike places it found 3 sites and traced 2 paths between sites. Exchange with the surface's atoms isn't covered. Every energy here is DFT's, but which sites a saddle joins, and the stability of each point in other directions, rest on that corrected potential.", "left_out": "The energies have no zero-point or thermal part, and no spin–orbit coupling. The cell is neutral, and the surface has no defects but those named."}, "known_errors": ["Against 87 measured barriers on flat faces, mostly of metals, r²SCAN+rVV10's median error is 26% (0.08 eV), more often too high than too low, which misses our mark of 20%. Between cases that share an adatom or a substrate and differ by over 0.1 eV, it has the right order in 169 of 186 pairs, with a mean error of 47% of the mean difference. The measurements have errors too, and those of different laboratories sometimes differ severalfold. Only 9 of them aren't on metals (Ge(001), Si(001), TiO2(110), graphene), and there the median error is 31% (0.09 eV), or 26% in PBEsol.", "Against 26 measured adsorption energies of metal atoms, nearly all on metals, r²SCAN+rVV10's median error is 26% (0.53 eV; always guessing the measured median gives 15%), and it binds too strongly in 21. That misses our mark of 10%.", "A harder search from other starts, begun on another potential, was made for 10 random cases of this sort. It changed 1 of 8 barriers by over 0.03 eV (+0.03 eV), and 1 more had a value in only one of the searches. Rearranged structures are only met by chance, and it met one over 0.1 eV below the usual search's lowest in none of those cases. In one its lowest site was 0.4 eV (15%) higher.", "In 5 random cases on sheets, a wider cell changed barriers by a mean of 0.01 eV (2% of their mean size) and at most 0.02 eV, and adsorption energies by a mean of 0.03 eV (1% of their mean size) and at most 0.08 eV. In 1 case the larger cell gave no barrier."], "meanings": "An adsorption energy is from the clean slab and the free atom, and is negative where the atom binds. A barrier for hopping is the highest saddle on the lowest route that was found from the adatom's lowest site to a copy of it, less that site's energy. A structure counts as rearranged, and not as a site, if an atom of the slab has left its place, or if the adatom lies over 2 Å below where it would touch the slab from above (by covalent radii).", "energies_eV": {"barrier for hopping, in the easiest direction": {"r²SCAN+rVV10": 0.643, "rev-vdW-DF2": 0.578, "PBEsol": 0.8, "HSE06": 0.543}, "adsorption energy": {"r²SCAN+rVV10": -2.901, "rev-vdW-DF2": -2.9, "PBEsol": -3.437, "HSE06+D3(BJ)": -2.824}}, "agreement_between_methods": ["The barrier for hopping spans 0.257 eV among these 4 methods, or 40% of their mean size.", "The adsorption energy spans 0.613 eV among these 4 methods, or 20% of their mean size.", "They agree on the sign of each energy that more than one of them gives."], "rates_per_second": {"about": "At 25, 100, 250 and 400 °C, for crossing one copy of that saddle from the site that its barrier counts from, by transition-state theory with no tunnelling or recrossing. Every method takes r²SCAN+rVV10's prefactors, which treat the adatom alone, on a held slab, as a quantum harmonic oscillator. The prefactors haven't been checked against measurements, and an error of 0.1 eV in a barrier changes a rate 49-fold at 25 °C and 5.6-fold at 400 °C.", "hopping, in the easiest direction": {"prefactor": "5.8e12, 5.8e12, 5.7e12, 5.7e12 (from vibrations of 2.5, 2.5 and 4.1 THz at the site, and 0.9 and 4.7 THz across the saddle)", "r²SCAN+rVV10": "7.8e1, 1.2e4, 3.7e6, 8.8e7", "rev-vdW-DF2": "9.8e2, 9.0e4, 1.6e7, 2.7e8", "PBEsol": "1.7e-1, 9.0e1, 1.1e5, 5.9e6", "HSE06": "3.8e3, 2.7e5, 3.4e7, 4.9e8", "fastest_over_slowest": "2.2e4, 3.0e3, 3.0e2, 84"}}, "routes_in_r²SCAN+rVV10": {"barrier for hopping, in the easiest direction": "Routes of this height span the whole plane. On the corrected potential one of them has 2 moves, of 2.0 and 2.0 Å, and advances by (-3.2, 0.0) Å."}, "sites_and_saddles_in_r²SCAN+rVV10": {"lowest site": {"place": "the site above W", "nearest_neighbours_A": "3 S at 2.30, 1 W at 2.69", "height_over_the_clean_slab's_outermost_atom_A": 1.2, "most_displaced_atom_of_the_slab": "S, by 0.16 Å", "adatom's_Bader_charge_e": 0.05, "adatom's_Hirshfeld_moment_muB": 0.0, "highest_filled_and_lowest_empty_level_at_the_sampled_k_points_from_the_vacuum_eV": {"r²SCAN+rVV10": [-5.5, -3.9], "HSE06+D3(BJ)": [-5.72, -3.6]}, "atoms_around_the_adatom_A": "Pt 0.00 0.00 0.00; S 1.73 1.00 -1.13; S 0.00 -2.00 -1.13; S -1.73 1.00 -1.13; W 0.00 0.00 -2.69; S 3.23 -1.86 -1.20; S 0.00 3.73 -1.20; S -3.23 -1.86 -1.20"}, "saddle of the hop": {"energy_over_the_lowest_site_eV": 0.643, "place": "0.6 Å from a bond's middle", "nearest_neighbours_A": "1 S at 2.11", "height_over_the_clean_slab's_outermost_atom_A": 1.75, "most_displaced_atom_of_the_slab": "S, by 0.05 Å", "adatom's_Bader_charge_e": -0.02, "adatom's_Hirshfeld_moment_muB": 0.0, "highest_filled_and_lowest_empty_level_at_the_sampled_k_points_from_the_vacuum_eV": {"r²SCAN+rVV10": [-5.32, -4.1], "HSE06+D3(BJ)": [-5.59, -3.74]}, "adatom's_rough_share_of_the_motion_along_the_path": 0.91, "atoms_around_the_adatom_A": "Pt 0.00 0.00 0.00; S 0.57 0.97 -1.79; S -1.04 -1.75 -1.72; S 2.17 -1.78 -1.75; S -2.66 1.00 -1.76; W -1.07 0.07 -3.33; W 2.19 0.07 -3.31"}, "other site 1": {"energy_over_the_lowest_site_eV": 0.347, "place": "the site above S", "nearest_neighbours_A": "1 S at 2.06", "height_over_the_clean_slab's_outermost_atom_A": 2.01, "most_displaced_atom_of_the_slab": "S, by 0.05 Å", "adatom's_Bader_charge_e": -0.13, "adatom's_Hirshfeld_moment_muB": 0.0, "highest_filled_and_lowest_empty_level_at_the_sampled_k_points_from_the_vacuum_eV": {"r²SCAN+rVV10": [-5.59, -3.83]}, "atoms_around_the_adatom_A": "Pt 0.00 0.00 0.00; S 0.00 0.00 -2.06; S 1.61 -2.78 -2.01; S -1.61 -2.78 -2.01; S 3.22 0.00 -2.01; S -3.22 0.00 -2.01; S 1.60 2.79 -2.01; S -1.61 2.79 -2.01; W 1.63 -0.94 -3.57; W -1.63 -0.94 -3.57; W 0.00 1.88 -3.57"}}, "clean_surface": {"band_edges_on_a_Γ_centred_3x3_mesh_from_the_vacuum_eV": {"r²SCAN+rVV10": [-5.85, -4.26], "HSE06+D3(BJ)": [-6.06, -4.08]}, "the_same_at_the_k_points_of_the_adatom's_runs,_which_can_miss_the_edges": {"r²SCAN+rVV10": [-5.85, -3.97], "HSE06+D3(BJ)": [-6.06, -3.77]}}, "free_atom": {"moment_muB": {"r²SCAN+rVV10": 2.0, "rev-vdW-DF2": 2.0, "PBEsol": 2.0, "HSE06+D3(BJ)": 2.0}, "has_fractional_occupations_in": ["rev-vdW-DF2", "PBEsol"]}, "run_times": ["r²SCAN+rVV10 scan of a sheet's lattice constant in the DFT code (3 atoms): 13 s on 8 vCPUs (AMD EPYC).", "r²SCAN+rVV10 relaxation of a clean slab (48 atoms): 109 s on 16 vCPUs (AMD EPYC).", "search for sites and paths on the learned potential PET-MAD-S v1.6.0 (49 atoms): 159 s on 8 vCPUs (Intel Xeon).", "r²SCAN+rVV10 single points that steer the search in the DFT code, 4 runs (49 atoms): 11 to 20 s each on one H100.", "search for sites and paths on the learned potential PET-MAD-S v1.6.0, corrected to the DFT points so far, 3 runs (49 atoms): 263 to 459 s each on 8 vCPUs (AMD EPYC, Intel Xeon).", "r²SCAN+rVV10 points that settle a minimum, and its search for lower states, in the DFT code, 2 runs (49 atoms): 37 to 40 s each on one H100.", "r²SCAN+rVV10 points that settle a saddle, and its search for lower states, in the DFT code (49 atoms): 42 s on one H100.", "r²SCAN+rVV10 single point of a clean slab, with the search for lower states, in the DFT code (48 atoms): 22 s on one H100.", "r²SCAN+rVV10 states of a free atom in the DFT code (1 atoms): 323 s on 8 vCPUs (AMD EPYC).", "r²SCAN+rVV10 single point of a clean slab, for its band edges, in the DFT code (48 atoms): 9 s on one H200.", "r²SCAN+rVV10 single points for the adatom's vibrations in the DFT code, 2 runs (49 atoms): 20 to 21 s each on one H100.", "rev-vdW-DF2 scan of a sheet's lattice constant in the DFT code (3 atoms): 23 s on 8 vCPUs (AMD EPYC).", "rev-vdW-DF2 relaxation of a clean slab, 2 runs (48 atoms): 16 to 61 s each on 16 vCPUs (AMD EPYC).", "rev-vdW-DF2 single point of a clean slab, with the search for lower states, in the DFT code (48 atoms): 30 s on 16 vCPUs (AMD EPYC).", "rev-vdW-DF2 states of a free atom in the DFT code (1 atoms): 41 s on 8 vCPUs (AMD EPYC).", "rev-vdW-DF2 points that settle a minimum, and its search for lower states, in the DFT code (49 atoms): 24 s on one H100.", "rev-vdW-DF2 points that settle a saddle, and its search for lower states, in the DFT code (49 atoms): 32 s on one H100.", "PBEsol scan of a sheet's lattice constant in the DFT code (3 atoms): 12 s on 8 vCPUs (AMD EPYC).", "PBEsol relaxation of a clean slab, 2 runs (48 atoms): 7 to 35 s each on 16 vCPUs (AMD EPYC).", "PBEsol single point of a clean slab, with the search for lower states, in the DFT code (48 atoms): 26 s on 16 vCPUs (AMD EPYC).", "PBEsol states of a free atom in the DFT code (1 atoms): 16 s on 8 vCPUs (AMD EPYC).", "PBEsol points that settle a minimum, and its search for lower states, in the DFT code (49 atoms): 23 s on one H100.", "PBEsol points that settle a saddle, and its search for lower states, in the DFT code (49 atoms): 33 s on one H100.", "HSE06+D3(BJ) single point of a clean slab, with the search for lower states, in the DFT code (48 atoms): 28 s on one H200.", "HSE06+D3(BJ) states of a free atom in the DFT code (1 atoms): 63 s on 8 vCPUs (AMD EPYC).", "HSE06+D3(BJ) single point of a clean slab, for its band edges, in the DFT code (48 atoms): 9 s on one H200.", "HSE06+D3(BJ) single points, with the search for lower states, in the DFT code (49 atoms): 46 s on one H100."]}